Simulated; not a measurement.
{"formula": "Y3Ir8Cu", "space_group": "R3m", "property": "Mössbauer parameters", "of": {"nucleus": "193Ir"}, "method": {"name": "r²SCAN", "program": "dft", "known_error": "These runs use's own PAW data, which differ from the ground state's."}, "notes": ["Spin–orbit coupling is left out, which can move the gradients at and beside Ir. In our tests it moved some heavy elements' by next to nothing, and Bi's in Bi₂Se₃ by over half."], "values": {"sites": {"Ir1": {"isomer_shift_mm_per_s": 0.99, "quadrupole_splitting_mm_per_s": -2.67, "Vzz_1e21_V_per_m2": -17.3, "asymmetry": 0, "Vzz_axis": "along c"}, "Ir2": {"isomer_shift_mm_per_s": 1.11, "quadrupole_splitting_mm_per_s": -2.93, "Vzz_1e21_V_per_m2": -19.0, "asymmetry": 0, "Vzz_axis": "along c"}, "Ir3": {"isomer_shift_mm_per_s": 1.03, "quadrupole_splitting_mm_per_s": -3.31, "Vzz_1e21_V_per_m2": -21.4, "asymmetry": 0.08, "Vzz_axis": "at 35° to its shortest bond (to Ir)"}, "Ir4": {"isomer_shift_mm_per_s": 1.24, "quadrupole_splitting_mm_per_s": -3.45, "Vzz_1e21_V_per_m2": -22.3, "asymmetry": 0.05, "Vzz_axis": "at 37° to its shortest bond (to Ir)"}}, "mean_isomer_shift_mm_per_s": 1.12}, "structure": {"cell": {"a": 5.285, "c": 25.843}, "sites": [["Y", "3a", 0, 0, 0], ["Y", "3a", 0, 0, 0.1295], ["Y", "3a", 0, 0, 0.5146], ["Ir", "3a", 0, 0, 0.3164], ["Ir", "3a", 0, 0, 0.817], ["Ir", "9b", 0.1666, 0.8334, 0.4], ["Ir", "9b", 0.1666, 0.8334, 0.9012], ["Cu", "3a", 0, 0, 0.6448]], "relaxed_in": "r²SCAN", "starting_structure": "a calculated one from the Alexandria database"}, "ground_state": {"method": "r²SCAN", "program": "dft", "energy_above_hull_meV_per_atom": 75, "magnetic_order": "none"}, "notes_on_the_results": {"notes": ["The parameters are for atoms at rest. Velocities are for the γ ray of 73 keV. The splitting has the sign of eQVzz, for the ground level's tabulated quadrupole moment Q of +751 mb (Stone, IAEA, INDC(NDS)-0833, 2021). A site's number counts its element's sites in the structure's order.", "By Löwdin's projections in the DFT code, Ir2's d orbitals hold 7.98 electrons, and dxy + dx²−y² − (dxz + dyz)/2 − dz² is +0.32, with z along the axis of Vzz; Ir3's d orbitals hold 7.99 electrons, and dxy + dx²−y² − (dxz + dyz)/2 − dz² is +0.28, with z along the axis of Vzz; Ir4's d orbitals hold 7.99 electrons, and dxy + dx²−y² − (dxz + dyz)/2 − dz² is +0.31, with z along the axis of Vzz. These counts move charge from anions to cations, so they compare only between sites with like neighbours, and to about 0.03 electron. A positive imbalance makes Vzz more positive, but uneven p orbitals, which aren't counted, often outweigh it.", "The isomer shift is against Ir metal, from the density at the nucleus by a straight line that is fitted to the measured shifts of 7 sites. So few sites make the known error itself unsure, and five of them are complex ions, which we calculated in salts of our own choice."]}, "run_times": {"this_property": ["r²SCAN single point with electric field gradients (12 atoms, 864 k-points): 2.4 min on 4 vCPUs (Intel Xeon).", "r²SCAN single point with electric field gradients on a coarser k-mesh as a check (12 atoms, 500 k-points): 91 s on 4 vCPUs (Intel Xeon).", "r²SCAN single point (12 atoms, 500 k-points): 1.8 min on 4 vCPUs (Intel Xeon).", "Together these used 23 vCPU-minutes."]}}